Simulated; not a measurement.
{"formula": "CoNi3Si4", "space_group": "P2_1/m", "property": "dilute substitutional solute", "of": {"solute": "Sb"}, "method": {"name": "r²SCAN supercell, relaxed in a fixed cell and corrected for its strain", "program": "dft", "known_error": "In pure non-magnetic metals, plain r²SCAN missed 22 measured heats of solution by 0.13 eV on average and up to 0.5, 32 changes of volume by 0.6 Å³ and up to 3.8, with transition metals' the worst, and 18 bindings with a vacancy by 0.07 eV and up to 0.2, and all three heats at saturation were 0.3 to 0.7 eV too high; no compound was checked."}, "notes": ["One atom of Sb took the place of one of Si or Ni or Co in a supercell of 96 atoms that repeats every 10.2 Å, and the atoms were relaxed in the fixed cell. Each of eight unlike sites was calculated.", "No site between the atoms was calculated. Each relaxation kept its starting symmetry, so a lower form with less would have been missed. Zero-point motion and the entropy of vibrations are left out.", "An element's sites are numbered in the order in which the structure lists them.", "The remaining notes are on the crystal's structure and ground state.", "r²SCAN puts the magnetic metals Cr, Fe and Co too low in energy beside many of their compounds, so one that has been made can seem unstable, most of all where that element is among its competing phases."], "values": {"replaces": "Si", "site": ["Si", "2e", 0.691, 0.25, 0.7926], "heat_of_solution_from_its_element_eV": 1.22, "chemical_potential_of_the_replaced_atom_for_that_heat_from_its_element_eV": -0.31, "heat_of_solution_at_saturation_eV": 1.22, "change_of_volume_Å3_per_solute_atom": 9.5}, "structure": {"cell": {"a": 5.123, "b": 3.259, "c": 11.304, "beta": 90.16}, "sites": [["Co", "2e", 0.0051, 0.25, 0.1546], ["Ni", "2e", 0.0079, 0.25, 0.654], ["Ni", "2e", 0.506, 0.25, 0.0947], ["Ni", "2e", 0.507, 0.25, 0.5963], ["Si", "2e", 0.1712, 0.25, 0.9612], ["Si", "2e", 0.1805, 0.25, 0.4609], ["Si", "2e", 0.6812, 0.25, 0.2866], ["Si", "2e", 0.691, 0.25, 0.7926]], "relaxed_in": "r²SCAN", "starting_structure": "an ordered model of a disordered alloy, made by putting other elements into a structure from the Materials Project or the Crystallography Open Database and relaxing it with the learned potential PET-OMat"}, "ground_state": {"method": "r²SCAN", "program": "dft", "energy_above_hull_meV_per_atom": 9, "magnetic_order": "none"}, "notes_on_the_results": {"notes": ["Its heat of solution on Si4 is 1.22 eV, counted from rhombohedral Sb (space group R-3m). That is for the growth of the host that favours the solute most, with a chemical potential, counted from the element at 0 K, of −0.31 eV for Si, in equilibrium with solid CoSi from the Materials Project and solid Ni₂Si from the Materials Project. It would be 1.27 eV on Si3, 1.29 eV on Si2, 1.29 eV on Si1, 3.83 eV on Ni2, 3.92 eV on Ni3, 3.99 eV on Ni1 and 4.13 eV on Co, in the growth that favours each. None of the compounds of Sb that were calculated would form first in that growth, so the heat at saturation is the same. The higher that is, the less dissolves.", "Relaxing moves the nearest atoms: 4 Ni by 0.12 Å outwards on average; 2 Co by 0.16 Å outwards on average; 2 Si by 0.10 Å outwards on average. By the cell's stress and the host's bulk modulus, each atom of Sb would swell the crystal by 9.5 Å³, or 81% of a mean atom's volume. For the fixed cell's strain, 0.03 eV has been taken off its energy there. For so large a misfit, larger cells changed the heats by up to 0.2 eV in our tests. No moment was put on the solute."]}, "run_times": {"this_property": ["Choice of a supercell: 2 s on 16 vCPUs (Intel Xeon).", "r²SCAN single point, 19 runs: from 29 s (16 atoms, 864 k-points) to 8.0 min (96 atoms, 144 k-points) on 16 vCPUs (AMD EPYC), summing to 93 min.", "r²SCAN relaxation in a fixed cell, 16 runs (96 atoms, 3×3×3 k-mesh): from 1.8 min (5 steps) to 4.6 min (7 steps) on 16 vCPUs (AMD EPYC), summing to 51 min.", "Together these used 38 vCPU-hours.", "Its runs, timed or not, include those on the perfect crystal, but not any shared ones behind its elements' energies and its competing phases."]}}